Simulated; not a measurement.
{"formula": "Mg2GeO4", "space_group": "Pnma", "property": "surface energy and band edges", "of": {"face": "(1 0 0)", "termination": "Mg, with 2 O at 0.61 Å beneath it as cut"}, "method": {"name": "r²SCAN on a slab, with HSE06 for the band edges that are marked so", "program": "dft", "known_error": "In our tests on ten faces, ionisation energies were on average 0.4 eV off in HSE06 and 0.8 in r²SCAN, and up to 1.1 and 1.7 too low (MgO), and seven faces' affinities 0.3 and 0.4 eV off on average, and up to 0.9 and 1.2; the surface energy is untested."}, "notes": ["Those differ slightly, which adds to the error of any difference between the runs, and can by itself fail a check.", "The band edges are the crystal's own, and leave out the face's states in the gap.", "The cut breaks 20.3 Mg–O (2.14 to 2.24 Å) bonds per nm², for the two new faces together.", "The slab is bare and stoichiometric. A learned potential (PET-OMat) chose its cut and starting positions, from which r²SCAN relaxed it, with its middle held. A reconstruction may have been missed.", "The remaining notes are on the crystal's structure and ground state.", "A real form can lie above another if it is made at high pressure or temperature. DFT can also misrank two forms, as r²SCAN puts rutile above anatase, and hcp Co above bcc.", "The gap in r²SCAN is typically 20 to 30% too narrow, by our tests."], "values": {"surface_energy_J_per_m2": 1.15, "ionisation_energy_eV": 5.95, "electron_affinity_eV": 1.6, "ionisation_energy_hse06_eV": 6.74, "electron_affinity_hse06_eV": 1.27, "gap_at_face_eV": 4.25, "filled_surface_states_above_valence_top_eV": 0.1, "tensile_surface_stress_averaged_over_directions_N_per_m": -1.9, "outer_atoms_move_out_from_slab_middle_A": {"Mg": -0.39}}, "structure": {"cell": {"a": 10.292, "b": 6.023, "c": 4.913}, "sites": [["Mg", "4a", 0, 0, 0], ["Mg", "4c", 0.2243, 0.25, 0.4928], ["Ge", "4c", 0.4053, 0.25, 0.9356], ["O", "4c", 0.06, 0.25, 0.7292], ["O", "4c", 0.4082, 0.25, 0.2883], ["O", "8d", 0.1647, 0.521, 0.2661]], "relaxed_in": "r²SCAN", "starting_structure": "a calculated one from the Materials Project", "slab": {"atoms": 56, "thickness_A": 20.6, "surface_cell": {"a": 4.91, "b": 6.02, "gamma": 90.0}}}, "ground_state": {"method": "r²SCAN", "program": "dft", "energy_above_hull_meV_per_atom": 18, "magnetic_order": "none"}, "notes_on_the_results": {"notes": ["The remaining notes are on the crystal's structure and ground state.", "The crystal lies 18 meV per atom above another structure of this formula, a measured one (COD 9010486) in space group Fd-3m."]}, "run_times": {"this_property": ["The learned potential PET-OMat, first guess at the structure, which DFT may not use (28 atoms): 10 s on 4 vCPUs (Intel Xeon).", "The learned potential PET-OMat, screening and relaxations of candidate slabs, 4 runs: from 15 s (at most 128 atoms) to 8.2 min (at most 128 atoms, 12 faces) on 16 vCPUs, summing to 15 min.", "r²SCAN relaxation in a fixed cell (28 atoms, 12 k-points, cell with vacuum, 5 steps): 35 s on 4 vCPUs (Intel Xeon 6975P-C).", "r²SCAN relaxation in a fixed cell, 4 runs (cell with vacuum): from 24 s (56 atoms, 8 k-points, 5 steps) to 1.9 min (140 atoms, 4 k-points, 10 steps) on 16 vCPUs (AMD EPYC), summing to 3.9 min.", "r²SCAN single point, 5 runs (28 atoms): from 12 s (40 k-points) to 30 s (20 k-points, cell with vacuum) on 4 vCPUs, summing to 1.7 min.", "r²SCAN single point, 5 runs (cell with vacuum): from 17 s (56 atoms, 6 k-points) to 44 s (84 atoms, 10 k-points) on 16 vCPUs (AMD EPYC), summing to 2.5 min.", "r²SCAN single point with band energies, 2 runs (cell with vacuum): 58 s (56 atoms, 20 k-points, bands at 22 k-points) and 74 s (84 atoms, 10 k-points, bands at 18 k-points) on 16 vCPUs (AMD EPYC).", "r²SCAN single point with band energies, 2 runs (28 atoms, bands at 1 k-point): 12 s (16 k-points) and 13 s (30 k-points) on 4 vCPUs (AMD EPYC).", "HSE06 single point (28 atoms, 16 k-points): 16 s on 16 vCPUs (Intel Xeon).", "HSE06 single point, 2 runs (6 k-points, cell with vacuum): 78 s (28 atoms) and 9.6 min (56 atoms) on 16 vCPUs (AMD EPYC).", "Together these used 9.6 vCPU-hours.", "These runs were for 3 cuts of its faces together."]}}